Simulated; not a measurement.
{"property": "XPS core-level shifts at a defect", "host": "SiGe, ordered as zinc blende (the real alloy is random)", "formula": "SiGe", "space_group": "F-43m", "defect": "an interstitial C", "symbol": "C_i(0)", "charge": 0, "series": ["Core-level shifts of the host's atoms around an interstitial guest in SiGe, ordered as zinc blende (the real alloy is random)"], "method": "Every value is calculated by DFT, and not measured, in the plane-wave PAW program VASP 6.6.1. The cell has 216 sites, on a lattice from r²SCAN in our DFT code, with one mean-value k-point, a cutoff of 410 eV, a finer grid for the density than usual and the PAW files C, Ge_GW and Si_GW. The Ge that gets a hole has Ge_d_GW instead, whose d shell is in the valence, both with the hole and without, but not in the relaxation or the table of atoms. The start is the lowest state of this charge in an earlier search of many sites, shapes and spins, in r²SCAN and HSE06. Its relaxation is in the meta-GGA r²SCAN, as a closed shell. That state's bonds, charges and core levels are used to choose at most three atoms, within 5.5 Å of the defect. On that structure, r²SCAN, the screened hybrid HSE06 and the GGA PBEsol give each one's binding energy as the difference of two total energies (ΔSCF), without and with a whole core hole. Its electron leaves the cell, the valence electrons relax, and the atoms and the other core electrons are held. The hole has no spin, and there is no spin–orbit coupling. Such an energy holds a constant of the PAW file, so only its shift is given, from a reference in the same supercell. Our own code aligns each cell with the perfect one by its far atoms' core levels, and takes out the potential of a charged defect's images, as Kumagai and Oba's point charges (Phys. Rev. B 89, 195205) in the crystal's calculated static permittivity. Bader charges are from critic2, with the smooth valence density summed in the whole density's basins, so they can differ from all-electron ones. The warm-ups start from neutral atoms' density, which in a charged cell draws a harmless warning from VASP's mixer (BRMIX).", "definitions": "A positive shift is to a higher binding energy. It's that between two peaks of one sample, with one Fermi level, in the limit of few defects. A defect that moves the Fermi level also moves all the peaks together, which isn't counted. A charged defect's own potential is counted, with no screening by free carriers or by a nearby defect of the other sign. The initial-state part is from the Kohn–Sham core level in the ground state, and the screening part is the rest, which is negative where the electrons screen the hole better than at the reference. The final state is the one that an SCF with a closed shell reached, and there are no satellites, widths or intensities. Few atoms lie beside a dilute defect, so a shift doesn't show that its peak could be seen. A small v is a vacancy.", "lab_check": "This method missed its lab check, whose mark was a mean miss of 25%. On 36 shifts of a host's atom with one or two known bonds changed, r²SCAN's mean miss was 0.63 eV, or 56% of the measured shifts' mean size (59% in HSE06 and 52% in PBEsol). Of the 34 that were measured at 0.3 eV or more, it gave 33 the right sign and 1 almost no shift, but it gave the smaller shift of Si–H in silicon the wrong sign. All are lines of O, C, Si, Ge or As, so no metal's line was checked, and none was measured at a lone defect in a bulk crystal. They are of the same bond at a surface, at an interface or in a film, where its strain, screening and charge differ. Our shift was too large in 13 of the 14 where our defect was charged (mostly O–H), and too small in 15 of the 22 where it was neutral. On 6 shifts between two forms of a guest, mostly in heavily doped or implanted samples, r²SCAN's mean miss was 2.55 eV (89%), with every sign right. Most of that miss is from two shifts in SiO₂ between forms of opposite charge, which it made about 2.5 times too large.", "known_error": "In our tests in r²SCAN, a cell about twice as large moved 35 shifts at 16 charged defects by a mean 0.02 eV (1.5% of their mean size) and at most 0.08, and 12 shifts at 6 neutral ones by a mean 0.04 eV (6%) and at most 0.15, at a deep defect in silicon. A cutoff of 600 eV with harder PAW files for the light elements moved 20 shifts by a mean 0.01 eV (0.7%). Like atoms' core levels in the perfect cells differ by up to 0.04 eV, and mostly by under 0.01, so a shift of under 0.1 eV means little. Searching 47 defects again, with three times the random moves, found a state that was over 0.1 eV lower at 5 of their 154 stable charges (3%), all in oxides.", "notes": ["C's own line isn't given, as this defect is the reference for C's other forms in this crystal.", "With one k-point, atoms that should be alike beside a deep defect in silicon can differ in their places and shifts, and the most shifted of them is the one given. This host's narrow gap probably gives it the same error.", "In our tests on a few gas molecules, the frozen core of this PAW file for Si made Si 2p shifts about 10% larger than all-electron ΔSCF's in PySCF with bonds to F or Cl, and about 20% with bonds to O."], "lines": [{"line": "Ge 2p", "atom": "Ge4", "which": "the Ge whose bonds the defect changes most, or one of several such, which is on or near a site of its own, 1.9 Å from the nearest part of the defect", "neighbours_in_r²SCAN": "1 C at 1.85 Å and 2 Si at 2.33 Å", "against": "the line of Ge in the perfect crystal", "no_value": {"r²SCAN": "With the core hole, the far atoms feel about half of the usual charge or less, by a rough test of ours. So unless a filled defect level is only polarised, the valence band may have given the defect much of an electron, leaving a hole spread over the cell, whose energy this cell can't give."}}, {"line": "Si 2p", "atom": "Si2", "which": "the Si whose bonds the defect changes most, or one of several such, which is on or near a site of its own, 1.8 Å from the nearest part of the defect", "neighbours_in_r²SCAN": "1 C at 1.79 Å and 3 Ge at 2.37 to 2.52 Å", "against": "the line of Si in the perfect crystal", "shift_eV": {"r²SCAN": 0.1, "HSE06": 0.1, "PBEsol": 0.06}, "agreement_between_methods": "The three methods agree that it's within 0.1 eV of zero. They span 0.04 eV.", "parts_in_r²SCAN_eV": {"initial_state": -0.04, "screening": 0.14}, "alignment_and_images_included_in_r²SCAN_eV": 0.01, "reference_sites_in_r²SCAN": [{"neighbours": "4 Ge at 2.40 Å", "Bader_charge_e": 0.35}]}, {"line": "Ge 2p", "atom": "Ge8", "which": "of the Ge at and around the defect, the one with the largest negative initial-state shift, which is on or near a site of its own, 3.3 Å from the nearest part of the defect", "neighbours_in_r²SCAN": "4 Si at 2.37 to 2.40 Å", "against": "the line of Ge in the perfect crystal", "shift_eV": {"r²SCAN": -0.23, "HSE06": -0.23, "PBEsol": -0.2}, "agreement_between_methods": "The three methods agree on the sign. They span 0.03 eV, or 14% of their mean size.", "parts_in_r²SCAN_eV": {"initial_state": -0.18, "screening": -0.05}, "alignment_and_images_included_in_r²SCAN_eV": 0.01, "reference_sites_in_r²SCAN": [{"neighbours": "4 Si at 2.40 Å", "Bader_charge_e": -0.35}]}], "structure_in_r²SCAN": {"shape": "One C lies between the sites, with 2 Si at 1.79 Å and 1 Ge at 1.85 Å.", "largest_force_eV_per_Å": 0.03, "triplet_above_the_closed_shell_at_this_structure_and_k_point_eV": 0.31, "nearest_and_most_shifted_atoms": {"columns": "atom, x, y and z (Å from the defect's middle), and initial-state shift (eV; Ge 2p and Si 2p) from its own site in the perfect crystal, or for one of the defect's own atoms from its reference. The initial-state shifts of Ge are rough here, with the d shell frozen, which has moved them by up to 0.6 eV, or more than their size", "rows": ["C1 0.000 0.000 0.000 –", "Si2 0.510 -1.211 -1.215 -0.04", "Si3 0.510 1.216 1.210 -0.04", "Ge4 -1.852 0.012 -0.011 +0.30", "Ge5 1.743 -0.008 2.824 -0.25", "Ge6 1.745 -2.825 0.009 -0.25", "Ge7 1.745 0.015 -2.828 -0.25", "Ge8 1.745 2.829 -0.016 -0.25", "Si9 -2.769 -1.505 1.505 -0.01", "Si10 -2.770 1.523 -1.521 -0.01", "Si11 3.089 -1.408 1.408 -0.10", "Si12 3.091 1.419 -1.419 -0.11", "Ge13 -1.073 -2.597 -2.603 +0.23", "Ge14 -1.074 2.604 2.597 +0.23", "Ge15 -1.113 -2.746 2.745 +0.12", "Ge16 -1.112 2.759 -2.759 +0.13"]}, "primitive_cell_Å": ["2.7734 -2.7734 0.0000", "-2.7734 0.0000 -2.7734", "2.7734 2.7734 0.0000"], "supercell_matrix": [[3, 6, 3], [3, 0, 3], [3, 0, -3]], "nearest_image_Å": 16.6}, "run_times": ["r²SCAN relaxation in VASP, with core levels and a triplet's single point (217 atoms): 1,995 s on 16 vCPUs (AMD EPYC).", "r²SCAN relaxation of the perfect cell in VASP, with core levels (216 atoms): 697 s on 16 vCPUs (AMD EPYC).", "r²SCAN single point in VASP, and its Bader charges in critic2, 2 runs (216 to 217 atoms): 859 to 923 s each on 16 vCPUs (AMD EPYC).", "r²SCAN single points without a core hole and with each, in VASP, from a semilocal warm-up, 5 runs (216 to 217 atoms): 925 to 1,537 s each on 16 vCPUs (AMD EPYC, Intel Xeon).", "HSE06 single point without a core hole, in VASP, from a semilocal warm-up, 4 runs (216 to 217 atoms): 1,631 to 2,322 s each on 16 vCPUs (AMD EPYC, Intel Xeon).", "HSE06 single point with a core hole, in VASP, from a semilocal warm-up, 4 runs (216 to 217 atoms): 1,538 to 2,820 s each on 16 vCPUs (AMD EPYC, Intel Xeon).", "PBEsol single points without a core hole and with each, in VASP, from a semilocal warm-up, 4 runs (216 to 217 atoms): 280 to 820 s each on 16 vCPUs (AMD EPYC, Intel Xeon).", "PBEsol single point without a core hole, in VASP, from a semilocal warm-up (216 atoms): 227 s on 16 vCPUs (Intel Xeon)."]}